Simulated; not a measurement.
{"formula": "Ag4TeO5", "space_group": "I4/m", "property": "band gap", "method": {"name": "HSE06, without phonons or spin–orbit coupling, but for the values that name the coupling", "program": "dft", "known_error": "In our tests on 80 compounds of Cu or Ag, HSE06 missed the measured gap by 0.35 eV on average, and was usually too narrow."}, "notes": ["The change that spin–orbit coupling makes to the gap is from HSE06 made self-consistent with it.", "Coordinates of k are in the reciprocal axes of the conventional cell."], "structure": {"cell": {"a": 8.395, "c": 3.902}, "sites": [["Ag", "8h", 0.1421, 0.3822, 0], ["Te", "2a", 0, 0, 0], ["O", "2b", 0, 0, 0.5], ["O", "8h", 0.0848, 0.7866, 0]], "relaxed_in": "r²SCAN", "starting_structure": "a calculated one from the Alexandria database"}, "values": {"band_gap_eV": 0.87, "gap_type": "indirect", "valence_top_at": "zone-boundary point k = (1, 0, 0)", "conduction_bottom_at": "Γ", "least_direct_gap_eV": 1.01, "least_direct_gap_at": "Γ", "band_gap_with_spin_orbit_eV": 0.86, "least_direct_gap_with_spin_orbit_eV": 0.99}, "ground_state": {"method": "r²SCAN", "program": "dft", "energy_above_hull_meV_per_atom": 18, "band_gap_eV": 0.12, "band_gap_with_spin_orbit_eV": 0.11, "magnetic_order": "none"}, "notes_on_the_results": {"notes": ["The coupling changes the ground state's gap by at most a third, and on average narrows its direct gaps by under a third of the least one, so the bands are taken not to be inverted by it.", "The remaining notes are on the crystal's structure and ground state.", "The crystal's relaxation began in space group I4 with 10 atoms in the primitive cell, and ended within 0.03 Å of the higher symmetry of space group I4/m.", "Another structure of this formula, one from the Materials Project in space group C2/c, lies 8 meV per atom below the crystal."]}, "run_times": {"this_property": ["HSE06 single point with band energies (10 atoms, 192 k-points, bands at 1 k-point): 26 s on 16 vCPUs (AMD EPYC).", "HSE06 single point (10 atoms, 192 k-points): 26 s on 16 vCPUs (AMD EPYC).", "HSE06+SOC single point (10 atoms, 192 k-points): 3.5 min on 16 vCPUs (AMD EPYC).", "HSE06+SOC single point with band energies (10 atoms, 192 k-points, bands at 3 k-points): 2.6 min on 32 vCPUs (AMD EPYC).", "Together these used 2.6 vCPU-hours."]}}